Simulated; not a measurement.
{"formula": "C12H19NNiSi", "space_group": "P-1", "property": "band gap under pressure", "method": {"name": "r²SCAN+rVV10, from cells of slightly less and more volume with the shape and atoms relaxed, at 0 K", "program": "dft", "known_error": "In our tests of r²SCAN on nine mostly stiff crystals without moments, the gap's dE/d ln V was on average 1.0 eV from the measured one and its dE/dP 7 meV per GPa, though a soft crystal's error per GPa can be many times that."}, "notes": ["Its molecules, chains or layers are only weakly bound to one another, so the modulus, and any slope per GPa, is rough.", "The remaining notes are on the crystal's structure and ground state.", "In a crystal of molecules, the gap in r²SCAN+rVV10 was typically 35 to 45% narrower than by G₀W₀ in our tests."], "caution": "Some of these results are doubtful; see the notes after them.", "structure": {"cell": {"a": 6.622, "b": 8.465, "c": 11.24, "alpha": 99.29, "beta": 91.02, "gamma": 93.64}, "sites": [["N", "2i", 0.2469, 0.2256, 0.2478], ["H", "2i", 0.0031, 0.0752, 0.8853], ["H", "2i", 0.0444, 0.5251, 0.405], ["H", "2i", 0.0521, 0.1762, 0.4439], ["H", "2i", 0.0724, 0.9904, 0.3471], ["H", "2i", 0.124, 0.7208, 0.3803], ["H", "2i", 0.2127, 0.0332, 0.4857], ["H", "2i", 0.2379, 0.2218, 0.7093], ["H", "2i", 0.2704, 0.5575, 0.3284], ["H", "2i", 0.2921, 0.9997, 0.9698], ["H", "2i", 0.3307, 0.5015, 0.0137], ["H", "2i", 0.3458, 0.386, 0.4702], ["H", "2i", 0.3779, 0.4085, 0.7246], ["H", "2i", 0.3531, 0.3081, 0.8499], ["H", "2i", 0.3996, 0.9357, 0.2346], ["H", "2i", 0.3972, 0.9138, 0.7465], ["H", "2i", 0.4626, 0.018, 0.6265], ["H", "2i", 0.432, 0.6494, 0.6138], ["H", "2i", 0.4857, 0.7538, 0.4924], ["H", "2i", 0.5027, 0.7389, 0.906], ["Ni", "2i", 0.0708, 0.6881, 0.9066], ["Si", "2i", 0.0314, 0.4362, 0.8075], ["C", "2i", 0.1066, 0.8436, 0.0759], ["C", "2i", 0.113, 0.261, 0.1881], ["C", "2i", 0.1187, 0.6819, 0.0935], ["C", "2i", 0.116, 0.5937, 0.3407], ["C", "2i", 0.1555, 0.0851, 0.41], ["C", "2i", 0.2638, 0.8842, -0.0022], ["C", "2i", 0.2812, 0.6216, 0.0196], ["C", "2i", 0.2732, 0.3351, 0.7705], ["C", "2i", 0.3317, 0.1594, 0.3471], ["C", "2i", 0.3748, 0.7478, 0.9644], ["C", "2i", 0.4466, 0.2948, 0.4331], ["C", "2i", 0.4767, 0.0327, 0.2981]], "relaxed_in": "r²SCAN+rVV10", "starting_structure": "a measured one from the Crystallography Open Database"}, "values": {"gap_slope_with_pressure_meV_per_GPa": 55.6, "gap_slope_with_log_volume_eV": -0.6, "least_direct_gap_slope_with_log_volume_eV": -0.46, "hydrostatic_bulk_modulus_GPa": 10.8}, "ground_state": {"method": "r²SCAN+rVV10", "program": "dft", "energy_above_hull_meV_per_atom": 194, "band_gap_eV": 2.72, "magnetic_order": "none"}, "notes_on_the_results": {"notes": ["With 2% less and more volume (steps of 0.02 in ln V), and the shape and atoms relaxed, the pressure changes by +0.24 and −0.20 GPa, which is a bulk modulus of 10.8 GPa. Each 1% of volume changes a by 0.40%, b by 0.26% and c by 0.33%, and the angles too.", "The r²SCAN+rVV10 gap changes by +13 meV when squeezed and by −12 meV when stretched, so dE/d ln V is −0.60 eV and dE/dP is 55.6 meV per GPa.", "The least direct gap changes by +10 meV when squeezed and by −8 meV when stretched, so its dE/d ln V is −0.46 eV and its dE/dP is 42.8 meV per GPa.", "A slope of under 1 eV in the volume is within the method's error, so even its sign is unsure."]}, "run_times": {"this_property": ["r²SCAN+rVV10 relaxation in a fixed cell, 11 runs (68 atoms, 72 k-points): from 37 s (1 step) to 2.6 min (6 steps) on 16 vCPUs, summing to 17 min.", "r²SCAN+rVV10 single point with band energies, 3 runs (68 atoms, 18 k-points, bands at 50 k-points): 13 to 39 s each on 16 vCPUs, summing to 78 s.", "Together these used 5.0 vCPU-hours."]}}